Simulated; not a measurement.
{"film": "amorphous Ga–Zn oxide (Ga:Zn = 1:1)", "defect": "one added H", "method": "Plane-wave PAW DFT in VASP 6.6.1, with the potentials In_d, Ga_d_GW, Zn, O and H, at 450 eV, in a periodic amorphous cell of about 72 metal atoms, made self-consistent at the one k-point (¼, ¼, ¼). Each run begins with a rough one in PBEsol, which in a charged cell gives a BRMIX warning, as it starts from neutral atoms. Every run is a single point at a structure that r²SCAN relaxed in our DFT code, in a cell that a learned potential had quenched. A defect's structure is a minimum from a search about one site. It needn't be the lowest there, nor its charge the stable one. The cell has one defect for about 100 O, and a uniform background cancels any charge. Its O are matched to the perfect film's by the least movement, which also names any vacant site, and a distance from the defect is from the nearest of that site and its H. r²SCAN and LAK are meta-GGAs, and HSE06 is a screened hybrid. A shift is a core electron's binding energy, as XPS sees it, less its element's mean in the perfect cell. An initial-state shift has no hole, and is that of the depth of r²SCAN's 1s level, for the metals too. A shift with the hole comes from the cost in total energy of taking an electron from one atom's O 1s, In 3d, Ga 2p or Zn 2p shell and out of the cell, while the valence electrons relax, without spin, and the atoms and the other core electrons are held. That cost less the 1s level's depth is set against its mean over eight O, or two atoms of that metal, drawn at random from the perfect cell, and the difference is added to the initial-state shift. A defect's cell is aligned with the perfect one on the levels of the half of the atoms that lie furthest from the defect. The atoms described are any hydroxyl's O, the nearest metal to any H on metal and, where electrons are trapped, the nearby metal or pair of metals whose spheres gain most s electrons in r²SCAN. Beside an H, those must also match the metals that hold the electrons in our DFT code. If that leaves no O or no metal, the most changed one is added, which is that within 4 Å whose 1s level the defect moves most, up or down. In, Ga and Zn count as bonded to O within 2.65, 2.35 and 2.5 Å, and to H within 2.45, 2.2 and 2.25, and H to O within 1.3.", "film's_making": "The film is modelled by 8 cubic, periodic and stoichiometric cells of 162 atoms, with no surface and no hydrogen of their own. A learned potential cooled each from a melt, at 10 K/ps from 1,900 to 700 K, at no pressure. r²SCAN relaxed the cells to zero pressure, though a cube keeps a shear stress of about 1 GPa, and aged them: it put a vacancy (neutral, and +2) or a proton at each O, or a hydride beside each metal atom, relaxed, undid that and relaxed again, and kept any form that was over 0.04 eV lower with no O–O or metal–metal bond. A wider search can still find lower ones. A sputtered or ALD film isn't made so, and its structure may differ.", "known_errors": "An initial-state shift can have the wrong sign beside a defect: in our first 450 or so defects, r²SCAN's hole added 0.4 to 1.0 eV at a hydroxyl, and took 0.3 to 1.0 eV from a metal with trapped electrons, 0.2 ± 0.1 from a hydride's metal and 0.1 ± 0.2 from an O beside a vacancy. Beside a charged defect that was alone, with no free carriers, the shifts would be roughly 0.2 eV higher for each positive charge and lower for each negative one, which can be 100% of them, and that isn't added. The few drawn atoms leave the zero of the shifts with a hole unsure by about 0.04 eV, or 8% of a shift of 0.5 eV. In five defects' cells, a cutoff of 600 eV or four k-points moved r²SCAN's shifts by at most 0.01 eV, or 2% of their mean size. Between gases, such shifts were within about 5% of those of PySCF with all electrons, though each metal had only two or three gases. No larger cell was tried, and no second code has repeated a film.", "lab_check": "Against hydroxyls' measured O 1s shifts in eight crystalline hydroxides and oxyhydroxides, r²SCAN's were 14% (0.16 eV) off on average, mostly too small, which passes our bar of 25%. LAK's and HSE06's were 12% off. In amorphous InGaZnO₄, ZnGa₂O₄ and ZnAl₂O₄, seven separations of O 1s from a metal's line, less the same in that metal's own oxide, were 92% (0.23 eV) off in r²SCAN, which misses that bar, though the sources themselves scatter by 0.1 to 0.3 eV. The shifts of metal–metal bonds in GaSe and InSe had the right sign and were 33% too small, but are too few for a test. No shift at a vacancy or a hydride was checked.", "series": "XPS shifts: added H atoms in amorphous Ga–Zn oxide (Ga:Zn = 1:1)", "cell": {"name": "cell 5, site 79", "atoms_with_no_defect": "Ga36 Zn36 O90", "side_Å": 12.7, "film's_density_g/cm³": 5.17}, "charge": "−1", "hydrogen_is": "a hydroxyl", "atoms_within_4_Å_of_the_defect_or_described_below,_by_their_numbers_in_this_cell,_xyz_in_Å": "H 162: 0.00 0.00 0.00; O 87: 0.93 0.26 0.19; O 84: -1.60 -0.05 0.17; Zn 64: 0.53 1.90 1.01; Zn 57: 1.85 -0.81 -1.21; Ga 16: -1.36 -0.79 1.88; O 149: 1.11 -2.52 -0.71; O 79: 0.83 2.04 -1.96; O 72: 0.37 -0.95 2.77; Ga 32: -1.04 2.14 -1.82; Ga 22: -2.67 -0.70 -1.18; Ga 20: -0.67 -2.94 -0.60; O 145: -1.43 2.76 -0.12; O 147: -1.23 -2.61 1.14; O 143: -1.64 -2.04 -1.89; Zn 67: -2.81 1.53 0.69; O 86: -2.26 0.79 -2.32; O 78: -2.17 0.93 2.41; O 82: 1.27 -0.64 -3.06; Ga 9: 2.27 -0.60 2.89; O 94: 1.75 3.28 0.46; O 146: 0.23 2.61 2.75; O 114: 3.71 -0.34 -0.77; Ga 15: 1.59 1.12 -3.43; Zn 38: 0.34 -3.01 2.57; Ga 1: 4.13 0.15 1.25", "about_this_form": ["Its H is bonded as at charge +1, and metals nearby trap the two further electrons. Except in Ga-rich films with no In, such forms nearly always lie over their site's form at +1 in HSE06, even with the Fermi level at the conduction edge.", "The film doesn't go back once this defect is undone, so its changes include a lasting rearrangement."], "atoms": [{"line": "O 1s of atom 87", "is": "a hydroxyl's O", "neighbours_(and_how_many_O_each_metal_has)": "Zn at 1.88 Å (4 O), Zn at 1.98 Å (4 O); H at 0.986 Å", "from_the_defect_Å": 0.99, "in_the_perfect_film": "Ga at 1.79 Å (4 O), Ga at 1.92 Å (5 O), Zn at 2.01 Å (4 O)", "moved_from_there_Å": 2.64, "initial-state_shift_in_r²SCAN_eV": -0.13, "of_which_the_change_from_the_perfect_film_eV": 0.02, "shift_with_the_hole_eV": {"r²SCAN": 0.38, "LAK": 0.47, "HSE06": 0.37}}, {"line": "Ga 2p of atom 1", "is": "a metal with a share of the trapped electrons", "neighbours": "O at 1.87, 1.92 and 2.12 Å; nearest metal Ga at 2.59 Å", "from_the_defect_Å": 4.32, "in_the_perfect_film": "O at 1.79, 1.83, 1.86 and 1.98 Å; nearest metal Ga at 3.06 Å", "moved_from_there_Å": 0.75, "s_electrons_gained_in_r²SCAN": 0.11, "initial-state_shift_in_r²SCAN_eV": 0.53, "of_which_the_change_from_the_perfect_film_eV": 0.17, "shift_with_the_hole_eV": {"r²SCAN": 0.06, "LAK": 0.11, "HSE06": 0.05}}, {"line": "Ga 2p of atom 9", "is": "a metal with a share of the trapped electrons", "neighbours": "O at 1.85, 1.87 and 1.94 Å; nearest metal Ga at 2.59 Å", "from_the_defect_Å": 3.73, "in_the_perfect_film": "O at 1.85, 1.85, 1.89, 1.92 and 2.18 Å; nearest metal Zn at 2.85 Å", "moved_from_there_Å": 0.46, "s_electrons_gained_in_r²SCAN": 0.08, "initial-state_shift_in_r²SCAN_eV": 0.16, "of_which_the_change_from_the_perfect_film_eV": 0.36, "shift_with_the_hole_eV": {"r²SCAN": -0.32, "LAK": -0.31, "HSE06": -0.34}}], "other_atoms_within_4_Å": {"columns": "the atom (and its neighbours), its distance from the defect in Å, its initial-state shift in r²SCAN, and the change in that from the perfect film, in eV", "rows": ["O 84 (Ga2Zn) 1.61 -0.23 0.30", "Zn 64 (4 O) 2.22 0.44 0.42", "Zn 57 (4 O) 2.36 -0.17 -0.07", "Ga 16 (5 O) 2.46 0.28 0.27", "O 149 (Ga2Zn) 2.84 0.00 0.02", "O 79 (Ga3) 2.94 0.55 -0.11", "O 72 (Ga3Zn, was Ga2Zn) 2.95 0.19 0.42", "Ga 32 (4 O) 3.00 0.54 0.31", "Ga 22 (4 O) 3.00 0.09 0.19", "Ga 20 (4 O) 3.07 0.05 -0.02", "O 145 (Ga2Zn2, was Ga2Zn) 3.11 0.85 0.77", "O 147 (Ga2Zn2) 3.11 0.14 -0.22", "O 143 (Ga2Zn) 3.23 0.14 0.05", "Zn 67 (4 O) 3.28 0.25 0.44", "O 86 (Ga3) 3.33 0.66 0.28", "O 78 (Ga2Zn) 3.38 -0.27 0.04", "O 82 (GaZn2) 3.38 0.00 -0.14", "O 94 (Ga2Zn2) 3.75 0.30 0.14", "O 146 (GaZn2) 3.80 -0.03 0.34", "O 114 (Ga2Zn2, was GaZn2) 3.81 0.45 0.78", "Ga 15 (4 O) 3.94 0.09 -0.10", "Zn 38 (5 O, was 4 O) 3.97 -0.12 -0.19"]}, "initial-state_shifts_in_r²SCAN_of_the_cell's_89_O_other_than_a_hydroxyl's": {"mean_change_from_the_perfect_film_of_the_13_within_4_Å_eV": 0.21, "greatest_eV": {"here": 0.85, "at_the_same_sites_in_the_perfect_film": 1.25}, "number_over_+0.8_eV": {"here": 1, "at_the_same_sites_in_the_perfect_film": 1}}, "rough_addition_to_the_shifts_beside_the_defect_if_it_were_alone,_with_no_background_or_free_carriers,_as_a_point_charge_in_the_film's_calculated_static_permittivity_eV": -0.25, "mean_seconds_for_one_hole_on_16_vCPUs,_with_the_last_two_starting_from_r²SCAN's_orbitals": {"the start in PBEsol": 277, "r²SCAN": 547, "LAK": 472, "HSE06": 3088}, "run_times": ["r²SCAN ground state, with core levels and field gradients, in VASP, 2 runs (162 to 163 atoms): 339 to 818 s each on 16 vCPUs (AMD EPYC).", "single points with a core hole in r²SCAN, then LAK, then HSE06, in VASP, 3 runs (163 atoms): 3,369 to 5,748 s each on 16 vCPUs (AMD EPYC).", "LAK ground state, with core levels and field gradients, in VASP (163 atoms): 473 s on 16 vCPUs (Intel Xeon).", "HSE06 ground state, with core levels and field gradients, in VASP (163 atoms): 3,113 s on 16 vCPUs (Intel Xeon)."]}